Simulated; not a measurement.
{"formula": "SrFe2P2", "space_group": "I4/mmm", "property": "magnetic ordering temperature, exchange couplings and magnons", "method": {"name": "r²SCAN linear response, with a classical Monte Carlo", "program": "The DFT code and UppASD 6.0.2"}, "notes": ["The spins are turned slightly, with all the electrons free to relax, and the energy is mapped on E = −Σ J e·e over pairs of unit vectors, so a positive J favours parallel spins.", "The response is on a k-mesh of 648 points, with 112 empty bands and a smearing of 0.1 eV.", "The model leaves out anisotropy, which can hold a collinear order against a small gain.", "The Curie–Weiss temperature is much rougher than an ordering temperature, and can have the wrong sign where couplings compete.", "A coupling's neighbours are the number of such pairs that an atom of its first site has, on average.", "The remaining notes are on the crystal's structure and ground state.", "In square sheets of Fe in tetrahedra, r²SCAN gives moments that are too large, and often a gap. Real crystals with such sheets are mostly metals, with smaller moments or, as in FeSe and LiFeAs, no magnetic order.", "r²SCAN can give a metal moments that are too large, or that the real one lacks, and can choose the wrong order."], "caution": "Some of these results are doubtful; see the notes after them.", "values": {"neel_temperature_K": null, "mean_field_temperature_K": null, "curie_weiss_temperature_K": -1480, "model_keeps_the_order": false, "magnon_bandwidth_meV": null, "mean_spins_with_what_they_induce_μB": {"Fe": 2.5}, "chief_couplings": [{"pair": "Fe–Fe", "distance_Å": 2.72, "neighbours": 2, "spins": "opposed", "J_meV": -106.5}, {"pair": "Fe–Fe", "distance_Å": 2.72, "neighbours": 2, "spins": "parallel", "J_meV": 14.0}, {"pair": "Fe–Fe", "distance_Å": 3.85, "neighbours": 4, "spins": "opposed", "J_meV": -45.9}, {"pair": "Fe–Fe", "distance_Å": 5.44, "neighbours": 2, "spins": "parallel", "J_meV": -8.7}, {"pair": "Fe–Fe", "distance_Å": 5.44, "neighbours": 2, "spins": "parallel", "J_meV": 1.5}, {"pair": "Fe–Fe", "distance_Å": 6.08, "neighbours": 4, "spins": "parallel", "J_meV": 2.1}, {"pair": "Fe–Fe", "distance_Å": 6.08, "neighbours": 4, "spins": "opposed", "J_meV": -1.7}, {"pair": "Fe–Fe", "distance_Å": 6.58, "neighbours": 4, "spins": "parallel", "J_meV": 1.6}, {"pair": "Fe–Fe", "distance_Å": 6.58, "neighbours": 4, "spins": "opposed", "J_meV": -1.1}, {"pair": "Fe–Fe", "distance_Å": 7.12, "neighbours": 4, "spins": "parallel", "J_meV": -1.6}, {"pair": "Fe–Fe", "distance_Å": 7.12, "neighbours": 4, "spins": "parallel", "J_meV": -0.3}]}, "structure": {"cell": {"a": 3.846, "c": 11.981}, "sites": [["Sr", "2a", 0, 0, 0], ["Fe", "4d", 0, 0.5, 0.25], ["P", "4e", 0, 0, 0.3536]], "relaxed_in": "r²SCAN", "starting_structure": "a calculated one from the Materials Project"}, "ground_state": {"method": "r²SCAN", "program": "dft", "energy_above_hull_meV_per_atom": 0, "magnetic_order": "antiferromagnetic"}, "notes_on_the_results": {"notes": ["In this calculation it is a metal.", "All of one atom's couplings add up to: Fe +434 meV. In such a sum each counts as positive where it favours this order. The model fades them out between 7 and 14 Å, and each sum is of the faded ones, though the chief couplings are given whole. Pairs that the crystal's symmetry relates have different couplings in this order, which no Heisenberg model would give. The order also strains the cell, so the pairs' lengths differ from those listed by up to 0.09 Å. The couplings are therefore averaged for all but the magnons, and then add up to: Fe +164 meV. In the model, parallel spins lie 273 meV per spin above this order, with the structure held.", "Cooled in UppASD, the model ends in another collinear order, 2.4 meV per spin below this order. That gain is 2.9% of the cooled state's energy. In that state the Fe–Fe pairs at 5.99 Å that are opposed in this order have a mean cosine of +1.00, and the Fe–Fe pairs at 7.12 Å that are parallel in this order have a mean cosine of −1.00.", "In a classical Monte Carlo (UppASD) the cooled state orders at 303 K, against 655 K in mean field. Since that state isn't the collinear order that was calculated, neither of its temperatures is given as a value. Its layers or chains are hardly coupled, or their couplings cancel, and a lone layer or chain of such spins never quite orders. So the Monte Carlo's figure is only an estimate: the temperature at which the order spreads across the finite sample that was simulated, or across one of its layers. Whether and where the real crystal orders would depend on its anisotropy and on quantum fluctuations, which are left out.", "The remaining notes are on the crystal's structure and ground state.", "In its magnetic order, a distortion strains the crystal by up to 1.6%, which is averaged out in the structure that is given."]}, "run_times": {"this_property": ["r²SCAN single point (10 atoms, 96 k-points, spin-polarised, light settings): 16 s on 4 vCPUs (AMD EPYC).", "r²SCAN single point with exchange couplings (10 atoms, 648 k-points, spin-polarised): 52 min on 16 vCPUs (AMD EPYC).", "UppASD, classical Heisenberg Monte Carlo temperature scan with the model's ground state and spin waves (4 spins and 528 couplings per cell, supercells of some thousands of spins): 59 s on 16 vCPUs (Intel Xeon).", "Together these used 14 vCPU-hours."]}}